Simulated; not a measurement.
{"step": "CH3NHCH2* → CH3NHCH* + H*", "face": "δ-Ni₂Si(100)", "about": "Part of a network of reactions for the thermal atomic layer deposition of Ni2Si on itself. The slab was cut from the crystal at rev-vdW-DF2's lattice (a = 5.016, b = 3.715, c = 7.040 Å), and is 6.9 Å thick, with its lowest 44% of atoms held and Ni outermost. In rev-vdW-DF2 it had the lowest surface energy, by only 1 to 3%, of 57 endings of 9 low-index faces that aren't polar, each in its smallest cell, at chemical potentials midway between those of the film's equilibria with its two neighbouring solids. In rev-vdW-DF2's tests of this slab with Cl, CO and an adatom, a finer k-mesh than the energies' moved an energy of adsorption by up to 0.007 eV (0.5%), a wider cell (where the site was the same) by 0.009 eV (0.7%), and more held layers by 0.07 eV (5.0%), where the percentages are of those energies' mean size. The film is taken to be this form of the crystal, though it may grow in another, or be amorphous.", "method": "Plane-wave PAW DFT in our DFT code. rev-vdW-DF2 made the structures and vibrations, from starts that learned potentials proposed, and r²SCAN+rVV10, optB88-vdW and RPBE are single points on those structures. optB88-vdW is close kin to rev-vdW-DF2, so their agreement shows little, and RPBE has no dispersion, so it binds large fragments too weakly. A star marks what is adsorbed. Each fragment is alone in its cell on a clean face, where a film that grows is crowded and rough. Energies are electronic, with no zero-point energy unless they say so. The slab is Ni48Si24, with its lowest 32 atoms held, in a cell of 1.05 nm² by 25 Å, with a dipole correction. Its k-mesh is 2×2 shifted for structures and 3×3 for energies, which are extrapolated from a Gaussian smearing of 0.2 eV. Each energy had a search for lower electronic states. rev-vdW-DF2's also tested for a magnet, and the other methods have spin only where it found one. Wavenumbers are with the slab held still, so by the reduced mass the stretch of a bond to one of its atoms is too low, by up to about half where that atom is much the lighter. Reactants and products are each at their lowest found, and apart, from runs that aren't among those timed here. Atoms count as bonded within 1.22 times the sum of their covalent radii plus 0.1 Å, and hollows of different stacking aren't told apart.", "search": "The learned potential PET-MAD began 18 scans and 40 guesses with the bonds half made, and refined the lowest, which it also tried at 24 other places. Another learned potential climbed from 32 copies of the lowest tops. DFT tried 3 of the lowest paths, and a lower one may exist. Moves between sites and conformers are taken to be faster than the step. One calculator jumped between all these structures, which is the likely cause of any warning on its trajectory's energy.", "known_errors": ["Against 15 barriers of small molecules on Ru, Rh, Ir and NiAl, derived from measurements (three are those of functionals that match molecular beams, one of them RPBE), the mean absolute error was 0.41 eV (46% of the mean size) in rev-vdW-DF2, 0.50 (55%) in r²SCAN+rVV10, 0.35 (39%) in optB88-vdW and 0.16 (18%) in RPBE. On average rev-vdW-DF2 put the 7 from the gas 0.56 eV (77%) too low, the 5 splittings on the surface 0.29 eV (31%) too low and the 3 recombinations 0.28 eV (22%) too high. In rev-vdW-DF2, 29 differences between them of over 0.2 eV (0.87 on average) were 58% off, and 86% had the right sign. So rev-vdW-DF2 missed our pass mark (0.2 eV and 25%, with differences under 50% off and 85% right in sign). RPBE met it. Trends between faces are barely tested. No measured case had a halogen, a precursor or a large ligand, or was on Mo or a silicide.", "A random 162 steps were searched again on PET-MAD alone, about three times as hard and from another seed. In rev-vdW-DF2 its top was over 0.1 eV lower (about 14% of a typical barrier) in 24, and that much higher in 11. Only 10 of the lower ones were converged saddles that lead to the products, and those were at most 0.5 eV lower.", "As a test of the program alone, VASP made r²SCAN+rVV10 single points on the same structures for 1099 steps of smaller fragments without spin. Its barriers differed from our DFT code's by a mean 0.004 eV (0.6% of their mean size), and by at most 0.03."], "outcome": "The top is a saddle that was converged on DFT's forces, with a negative curvature along its mode. DFT relaxations from its two sides gave the structures before and after it. Those could stop at 0.05 eV/Å, so either may be a shelf and no true minimum.", "top_above_the_reactants_eV": {"rev-vdW-DF2": 0.74, "r²SCAN+rVV10": 0.75, "optB88-vdW": 0.84, "RPBE": 0.83, "range": "0.10 eV, 13% of their mean size (0.10 eV without RPBE)"}, "reaction_energy_eV": {"rev-vdW-DF2": 0.32, "r²SCAN+rVV10": 0.31, "optB88-vdW": 0.4, "RPBE": 0.36, "range": "0.09 eV, 26% of their mean size (0.09 eV without RPBE)", "signs": "agree"}, "rates": {"about": "By transition-state theory, at kT/h over the highest in free energy of the top and the two sides, with no tunnelling, diffusion or count of equivalent paths. Where two fragments meet, a constant is per site, and is to be multiplied by both coverages. The adsorbate's atoms vibrate harmonically on a rigid slab, with imaginary modes and those under 50 cm⁻¹ raised to that, which understates the entropy of what is loosely bound.", "°C": [200, 300, 400], "forward": {"rev-vdW-DF2_zero_point_change_to_the_top_eV": -0.15, "rev-vdW-DF2_prefactor_over_the_top_at_300_°C_per_s": "1.1e+13", "log10_rate_constant_per_s": {"rev-vdW-DF2": [6.7, 7.9, 8.7], "r²SCAN+rVV10": [6.6, 7.8, 8.6], "optB88-vdW": [5.6, 7.0, 8.0], "RPBE": [5.8, 7.1, 8.1], "range": [1.1, 0.9, 0.7], "range_without_RPBE": [1.1, 0.9, 0.7]}}, "backward": {"rev-vdW-DF2_zero_point_change_to_the_top_eV": -0.01, "rev-vdW-DF2_prefactor_over_the_top_at_300_°C_per_s": "8.5e+12", "log10_rate_constant_per_s": {"rev-vdW-DF2": [8.5, 9.3, 9.9], "r²SCAN+rVV10": [8.3, 9.1, 9.7], "optB88-vdW": [8.3, 9.2, 9.8], "RPBE": [8.1, 9.0, 9.6], "range": [0.4, 0.3, 0.3], "range_without_RPBE": [0.2, 0.2, 0.2]}}}, "in_rev-vdW-DF2": {"apart": {"CH3NHCH2*": "C to 1 Ni; N to 1 Ni", "CH3NHCH*": "C to 1 Ni and 1 Si; N to 1 Ni", "H*": "H to 2 Ni"}, "along_the_path": {"before": {"eV_against_the_top_on_the_structures_mesh": -0.77, "parting_C1–H3_Å": 1.11, "bonded": "C to 1 Ni; N to 1 Ni"}, "top": {"eV_against_the_top_on_the_structures_mesh": 0.0, "parting_C1–H3_Å": 1.74, "bonded": "C to 2 Ni; H to 1 Ni; N to 1 Ni"}, "after": {"eV_against_the_top_on_the_structures_mesh": -0.16, "parting_C1–H3_Å": 2.75, "bonded": "C to 2 Ni; H to 1 Ni and 1 Si; N to 1 Ni"}}, "at_the_top": {"bonds_to_the_slab_Å": {"C1–Ni(s)": [1.9, 2.06], "H3–Ni(s)": [1.5], "N4–Ni(s)": [2.03]}, "own_bonds_Å": {"C1–H2": 1.1, "C1–N4": 1.4, "N4–H5": 1.02, "N4–C6": 1.47, "C6–H7": 1.1, "C6–H8": 1.1, "C6–H9": 1.1}, "bader_charge_e": -0.1, "bader_charges_e": {"C1": 0.17, "H2": 0.05, "H3": -0.09, "N4": -1.06, "H5": 0.4, "C6": 0.33, "H7": 0.04, "H8": 0.02, "H9": 0.04}, "work_function_eV": {"clean": 4.95, "with_it": 3.93}, "d_band_centre_of_the_bonded_atoms_when_clean_eV": -1.34, "largest_move_of_a_slab_atom_Å": 0.54, "wavenumbers_cm-1": "588i 67 112 189 227 278 294 374 471 603 758 886 957 1094 1104 1174 1264 1398 1420 1438 1456 1823 2934 3009 3019 3050 3360", "structure_Å": "C1 0.00 0.00 1.28; H2 -0.73 -0.66 1.77; H3 1.51 -0.81 1.60; N4 0.02 1.26 1.89; H5 0.89 1.78 1.78; C6 -0.69 1.53 3.14; H7 -0.82 2.61 3.26; H8 -0.13 1.12 4.00; H9 -1.69 1.06 3.09; Ni(s) 1.31 -0.72 0.11; Ni(s) -0.90 1.42 0.08"}}, "run_times": ["a search for a fragment's poses with the learned potential PET-MAD (81 atoms): 428 s on 16 vCPUs (AMD EPYC).", "a search for a step's saddles with the learned potential PET-MAD (81 atoms): 329 s on 16 vCPUs (AMD EPYC).", "rev-vdW-DF2 search for a saddle and its ends in our DFT code, with the learned potential PET-MAD choosing the steps (81 atoms): 664 s on 16 vCPUs (AMD EPYC).", "rev-vdW-DF2 relaxation of a slab in our DFT code (72 atoms): 23 s on 16 vCPUs (AMD EPYC).", "rev-vdW-DF2 single point on a slab in our DFT code, with a search for lower electronic states, 3 runs (72 to 81 atoms): 17 to 603 s each on 16 vCPUs (AMD EPYC, Intel Xeon).", "r²SCAN+rVV10 single point on a slab in our DFT code, with a search for lower electronic states, 2 runs (72 to 81 atoms): 100 to 225 s each on 16 vCPUs (AMD EPYC, Intel Xeon).", "optB88-vdW single point on a slab in our DFT code, with a search for lower electronic states, 2 runs (72 to 81 atoms): 37 to 65 s each on 16 vCPUs (AMD EPYC, Intel Xeon).", "RPBE single point on a slab in our DFT code, with a search for lower electronic states, 2 runs (72 to 81 atoms): 30 to 63 s each on 16 vCPUs (AMD EPYC, Intel Xeon).", "searches for saddles and their ends with a learned potential, and not DFT (81 atoms): 16 s on one shared H100.", "rev-vdW-DF2 force constants of an adsorbate by finite differences in our DFT code, 2 runs (81 atoms): 386 to 755 s each on 16 vCPUs (AMD EPYC)."]}